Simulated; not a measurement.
{"material": "Ru(0001) on BaO(001) (rock salt structure)", "family": "metal films on oxides and halides", "design": {"metal": "Ru(0001)", "substrate": "BaO(001)"}, "interface": "Ru(0001) on BaO(001) (rock salt structure)", "metal_structure": "hcp", "model": "A clean film on a clean face, at 0 K. It is strained to a common cell with at least six of its atoms to a layer, and never to a smaller one or a multiple of that, even where the two lattices match, so it usually meets the face at many different sites. The work of adhesion is the work to part them, or twice the metal's surface energy if that is less. The contact angle follows from it by the Young–Dupré equation.", "method": "r²SCAN+rVV10 with PAW at 450 eV, in the DFT code. The learned potential PET-MAD searched for the face's reconstruction and the film's placing, and DFT relaxed the lowest that it found, with the ceramic's lower half held and the film's outer layers rigid. There is no dipole correction. Each material's crystal and surface energy, and an insulator's band edges, were calculated once beforehand, and aren't among this design's timed runs.", "check_against_measurements": {"summary": "The work of adhesion was compared with published wetting, mostly read at second hand (Harding 1970, Ogino 1973, Li 1992, Gladkikh 2015, and others). Nearly all is of liquid drops, whose works were divided by 0.78, the median ratio of the liquids' measured tensions to the calculated surface energies. On 46 pairs, changes were 0.73 J/m² off, against 0.84 for predicting none, but changes of substrate alone were no better than predicting none, and Fe, Co and Ni on silica came out about 1 J/m² too low. So the least change is supported only for a change of metal. A single contact angle, fitted to all pairs, does better, at 0.60. Pairs that reacted in the laboratory were left out, though some are allowed here, such as Ti on MgO. The angle was not scored, and the height and the barrier are unchecked. Three pairs that were found later, on Y₂O₃ and BaTiO₃, were missed by 0.4 to 0.6 J/m², and leave those figures nearly as they are. Only 16 of the listed crystals were compared, so the rest are unchecked, as are films of Sb, Bi and compounds.", "properties": {"work of adhesion": {"bar": "missed, with an error in a change of 0.73 J/m² where at most 0.45 was allowed, and 73% of signs right where 80% were needed", "least_change_taken_as_resolved": "0.8 J/m²"}}, "failed": {"a work of adhesion's change between two substrates": "an error in a change of 0.68 J/m², against a bar of 0.45 and 0.60 for predicting no change"}}, "work_of_adhesion_J_per_m2": 0.95, "work_to_part_J_per_m2": 0.95, "work_to_part_before_sides_relax_J_per_m2": 1.54, "work_to_part_by_PET_MAD_J_per_m2": 0.7, "given_back_as_sides_relax_J_per_m2": {"film": 0.19, "ceramic": 0.4}, "contact_angle_degrees": 135, "metal_surface_energy_J_per_m2": 3.24, "ceramic_surface_energy_mean_of_both_faces_J_per_m2": 0.56, "first_layer_above_highest_ceramic_atom_angstrom": 2.29, "first_layer_to_nearest_ceramic_atom": {"Ru–Ba": {"least_angstrom": 3.08, "mean_angstrom": 3.46, "film_atoms": 12, "film_atoms_near_the_least": 4, "near_means_within_angstrom": 0.35}, "Ru–O": {"least_angstrom": 2.07, "mean_angstrom": 3.32, "film_atoms": 12, "film_atoms_near_the_least": 2, "near_means_within_angstrom": 0.35}}, "in_the_top_angstrom_of_a_cell_of_the_bare_face": "1 Ba and 1 O", "area_angstrom2": 76.1, "film_principal_strains": [0.0235, -0.0152], "angle_as_laid_between_film_shortest_in_plane_bond_and_face_shortest_repeat_degrees": 14.0, "k_mesh": [5, 2, 1], "electron_barrier_with_HSE06_edges_eV": 1.47, "ceramic_HSE06_gap_on_its_mesh_eV": 3.27, "barrier_range_over_the_middle_atoms_eV": 1.21, "barrier_definition": "The bulk's HSE06 conduction edge, lined up on the electrostatic potential at the slab's middle atoms, less the slab's r²SCAN+rVV10 Fermi level. The range is the span of those atoms' line-ups. That span is between single sites of a thin, relaxed slab, and isn't the mean's error. In 173 test designs the innermost atoms alone moved the mean by at most about 0.25 eV.", "bulk_HSE06_and_r2SCAN_edges_seconds_on_16_CPUs": 16, "structure_relaxed_by_PET_MAD": {"cell_angstrom": [[3.902, 3.902, 0.0], [-7.803, 11.705, 0.0], [0.0, 0.0, 26.044]], "elements": ["Ba", "Ba", "Ba", "Ba", "Ba", "O", "O", "O", "O", "O", "Ba", "Ba", "Ba", "Ba", "Ba", "O", "O", "O", "O", "O", "Ba", "Ba", "Ba", "Ba", "Ba", "O", "O", "O", "O", "O", "Ru", "Ru", "Ru", "Ru", "Ru", "Ru", "Ru", "Ru", "Ru", "Ru", "Ru", "Ru", "Ru", "Ru", "Ru", "Ru", "Ru", "Ru", "Ru", "Ru", "Ru", "Ru", "Ru", "Ru", "Ru", "Ru", "Ru", "Ru", "Ru", "Ru", "Ru", "Ru", "Ru", "Ru", "Ru", "Ru", "Ru", "Ru", "Ru", "Ru", "Ru", "Ru", "Ru", "Ru", "Ru", "Ru", "Ru", "Ru"], "positions_angstrom": [[-1.952, 9.75, 5.5], [-5.854, 9.75, 5.5], [-5.854, 13.652, 5.5], [1.949, 5.848, 5.5], [-1.952, 5.848, 5.5], [-3.928, 11.689, 5.596], [3.875, 3.886, 5.596], [-0.027, 3.886, 5.596], [-0.027, 7.787, 5.596], [-3.928, 7.787, 5.596], [-3.902, 7.803, 8.231], [-3.902, 11.705, 8.231], [0.0, 0.0, 8.231], [0.0, 3.902, 8.231], [0.0, 7.803, 8.231], [-1.951, 9.754, 8.231], [-5.852, 9.754, 8.231], [1.951, 1.951, 8.231], [1.951, 5.852, 8.231], [-1.951, 5.852, 8.231], [-1.874, 9.677, 11.108], [-5.861, 9.766, 11.219], [1.972, 1.919, 11.126], [1.98, 5.815, 11.225], [-2.057, 5.953, 11.102], [-3.928, 11.857, 11.828], [-7.766, 11.703, 10.79], [0.265, 3.769, 11.869], [0.041, 7.793, 10.818], [-3.896, 7.839, 10.823], [-7.319, 24.986, 14.219], [-9.22, 23.081, 14.212], [-6.665, 22.437, 14.223], [-8.59, 20.462, 14.22], [-6.048, 19.812, 14.223], [-3.442, 19.2, 13.913], [-7.951, 17.916, 14.218], [-5.328, 17.198, 14.257], [-2.789, 16.537, 14.205], [-4.671, 14.655, 14.19], [-9.91, 25.684, 14.263], [-11.833, 23.686, 13.874], [-8.807, 24.576, 16.295], [-10.772, 22.643, 16.215], [-8.16, 21.97, 16.285], [-6.199, 23.931, 16.286], [-7.498, 19.367, 16.292], [-4.864, 18.744, 16.243], [-5.551, 21.323, 16.268], [-6.876, 16.732, 16.237], [-4.243, 16.108, 16.298], [-2.314, 18.089, 16.2], [-11.438, 25.182, 16.24], [-9.411, 27.208, 16.248], [-7.298, 25.019, 18.416], [-9.249, 23.068, 18.416], [-6.648, 22.418, 18.416], [-8.599, 20.467, 18.416], [-5.998, 19.816, 18.416], [-3.397, 19.166, 18.416], [-7.949, 17.866, 18.416], [-5.348, 17.215, 18.416], [-2.747, 16.565, 18.416], [-4.698, 14.614, 18.416], [-9.9, 25.669, 18.416], [-11.85, 23.718, 18.416], [-8.816, 24.585, 20.544], [-10.767, 22.634, 20.544], [-8.166, 21.984, 20.544], [-6.215, 23.935, 20.544], [-7.515, 19.383, 20.544], [-4.914, 18.733, 20.544], [-5.564, 21.334, 20.544], [-6.865, 16.782, 20.544], [-4.264, 16.132, 20.544], [-2.313, 18.082, 20.544], [-11.417, 25.235, 20.544], [-9.466, 27.186, 20.544]]}, "structure_relaxed_by_DFT": {"cell_angstrom": [[3.902, 3.902, 0.0], [-7.803, 11.705, 0.0], [0.0, 0.0, 26.044]], "elements": ["Ba", "Ba", "Ba", "Ba", "Ba", "O", "O", "O", "O", "O", "Ba", "Ba", "Ba", "Ba", "Ba", "O", "O", "O", "O", "O", "Ba", "Ba", "Ba", "Ba", "Ba", "O", "O", "O", "O", "O", "Ru", "Ru", "Ru", "Ru", "Ru", "Ru", "Ru", "Ru", "Ru", "Ru", "Ru", "Ru", "Ru", "Ru", "Ru", "Ru", "Ru", "Ru", "Ru", "Ru", "Ru", "Ru", "Ru", "Ru", "Ru", "Ru", "Ru", "Ru", "Ru", "Ru", "Ru", "Ru", "Ru", "Ru", "Ru", "Ru", "Ru", "Ru", "Ru", "Ru", "Ru", "Ru", "Ru", "Ru", "Ru", "Ru", "Ru", "Ru"], "positions_angstrom": [[-1.952, 9.75, 5.5], [-5.854, 9.75, 5.5], [-5.854, 13.652, 5.5], [1.949, 5.848, 5.5], [-1.952, 5.848, 5.5], [-3.928, 11.689, 5.596], [3.875, 3.886, 5.596], [-0.027, 3.886, 5.596], [-0.027, 7.787, 5.596], [-3.928, 7.787, 5.596], [-3.902, 7.803, 8.231], [-3.902, 11.705, 8.231], [0.0, 0.0, 8.231], [0.0, 3.902, 8.231], [0.0, 7.803, 8.231], [-1.951, 9.754, 8.231], [-5.852, 9.754, 8.231], [1.951, 1.951, 8.231], [1.951, 5.852, 8.231], [-1.951, 5.852, 8.231], [-1.875, 9.695, 11.048], [-5.848, 9.765, 11.176], [1.99, 1.928, 11.114], [1.997, 5.814, 11.182], [-2.047, 5.965, 11.056], [-3.932, 11.82, 11.828], [-7.839, 11.664, 10.783], [0.224, 3.765, 11.87], [0.0, 7.773, 10.796], [-3.953, 7.821, 10.79], [-7.316, 24.986, 14.215], [-9.224, 23.077, 14.207], [-6.67, 22.432, 14.224], [-8.596, 20.456, 14.208], [-6.046, 19.816, 14.222], [-3.445, 19.191, 13.92], [-7.958, 17.908, 14.218], [-5.34, 17.203, 14.232], [-2.786, 16.543, 14.208], [-4.679, 14.651, 14.194], [-9.912, 25.677, 14.234], [-11.837, 23.681, 13.888], [-8.817, 24.579, 16.27], [-10.775, 22.638, 16.22], [-8.166, 21.969, 16.256], [-6.208, 23.926, 16.259], [-7.507, 19.369, 16.252], [-4.883, 18.726, 16.236], [-5.556, 21.319, 16.259], [-6.866, 16.744, 16.233], [-4.258, 16.121, 16.259], [-2.313, 18.081, 16.225], [-11.429, 25.194, 16.228], [-9.43, 27.191, 16.232], [-7.303, 25.021, 18.357], [-9.254, 23.07, 18.357], [-6.653, 22.42, 18.357], [-8.604, 20.469, 18.357], [-6.003, 19.819, 18.357], [-3.402, 19.169, 18.357], [-7.953, 17.868, 18.357], [-5.352, 17.218, 18.357], [-2.751, 16.568, 18.357], [-4.702, 14.617, 18.357], [-9.904, 25.672, 18.357], [-11.855, 23.721, 18.357], [-8.82, 24.588, 20.485], [-10.771, 22.637, 20.485], [-8.17, 21.987, 20.485], [-6.219, 23.938, 20.485], [-7.52, 19.386, 20.485], [-4.919, 18.735, 20.485], [-5.569, 21.336, 20.485], [-6.87, 16.784, 20.485], [-4.268, 16.134, 20.485], [-2.318, 18.085, 20.485], [-11.422, 25.238, 20.485], [-9.471, 27.189, 20.485]]}, "notes_on_the_results": {"warnings": ["The ceramic's top, from which the height is taken, is at its highest O, and 0.92 Å above the bare face's. Of the atoms in its outer 1 Å, 2 of 5 O have risen by 0.97 to 1.01 Å and 4 of 5 Ba have risen by 0.10 to 0.23 Å. The rest have kept their heights within 0.1 Å."]}, "run_times": ["search of a film's placings with PET-MAD (78 atoms): 43 s on 16 vCPUs (AMD EPYC).", "r²SCAN+rVV10 relaxation of a slab, 5 runs (30 to 78 atoms): 17 to 196 s each on 16 vCPUs (AMD EPYC).", "r²SCAN+rVV10 levels of a slab (78 atoms): 42 s on 16 vCPUs (AMD EPYC)."]}